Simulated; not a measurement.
{"formula": "LaZnIn", "space_group": "P6_3/mmc", "property": "Bader charges", "method": {"name": "r²SCAN, with Bader's analysis of the density", "program": "our DFT code", "known_error": "In our tests on over 100 crystals, our DFT code's and VASP's mean charges of an element differed by 0.01 e in the median, and by about 0.3 e at most, in perchlorates, where our DFT code's match a calculation with all the electrons."}, "notes": ["A Bader charge is not an oxidation state: in a salt it's usually smaller, and in an alloy it also counts how the atoms share the space.", "Our own script averages the atoms' charges, and gives any maximum of the density on a bond between two like atoms of a non-metal or metalloid to those atoms.", "Electrons between the atoms, as in an electride, count as an atom's unless the density has a maximum there.", "The remaining notes are on the crystal's structure and ground state.", "A real form can lie above another if it is made at high pressure or temperature. DFT can also misrank two forms, as r²SCAN puts rutile above anatase, and hcp Co above bcc."], "caution": "The crystal's structure or ground state is in some doubt; see the notes after the results.", "values": {"mean_charges_e": {"La": 1.4, "Zn": -0.48, "In": -0.91}, "mean_basin_volumes_Å3": {"La": 24.8, "Zn": 22.2, "In": 31.1}}, "structure": {"cell": {"a": 4.744, "c": 8.02}, "sites": [["La", "2a", 0, 0, 0], ["Zn", "2c", "1/3", "2/3", 0.25], ["In", "2d", "1/3", "2/3", 0.75]], "relaxed_in": "r²SCAN", "starting_structure": "a calculated one from the Materials Project"}, "ground_state": {"method": "r²SCAN", "program": "our DFT code", "energy_above_hull_meV_per_atom": 39, "magnetic_order": "ferromagnetic", "kind_of_order_is_decided_in_this_method": false}, "notes_on_the_results": {"notes": ["The remaining notes are on the crystal's structure and ground state.", "The crystal lies 39 meV per atom above another structure of this formula, one from our own calculations in space group P6_3mc.", "DFT often gives a metal weak moments that the real one lacks, so this one's may not be real."]}, "run_times": {"this_property": ["Our DFT code, r²SCAN single point with Bader charges (6 atoms, 726 k-points, spin-polarised): 23 s on 4 vCPUs (AMD EPYC)."]}}